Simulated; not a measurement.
{"material": "amorphous SiO₂/largely crystalline HfO₂ with an oxide layer of 50% Li and 50% U", "family": "dipole layers between amorphous silica and largely crystalline hafnia", "design": {"dopant": "Li", "codopant": "U", "share": 50}, "added_cations_1e14_per_cm2": {"Li": 3.63, "U": 3.63}, "method": "Learned potentials made this structure. NEP89 quenched the two films, and PET-MAD relaxed them, and then, with every mass set to 25 u, melted the middle of the stack at 5000 K, held it at 3200 K for 4.5 ps, cooled it to 1400 K in 9 ps and then to 100 K, and relaxed it. r²SCAN at 500 eV (PAW, Γ point, dipole correction) then relaxed it for up to 12 steps, towards 0.12 eV/Å. Atoms tagged 0 stayed where the potentials put them, and those tagged 2 moved as one body. The undoped stacks' and crystalline oxides' values were calculated beforehand in the DFT code, with the same PAW files. A threshold shift is the vacuum step of a blank, which is the same stack with a layer of HfO₂, less this stack's.", "check_against_measurements": "This method missed its check: for six elements, differences between mean shifts were 0.32 V off, where 0.25 was allowed and predicting no change gives 0.44. That supports a large change's direction, and not its size. The other quantities are unchecked. No measured shift was compared for Li. No measured shift was compared for U.", "limits": "There is no silicon channel, gate metal or fixed charge, and the layer was put at the interface by hand. The potentials have no explicit long-range electrostatics. PET-MAD's energies favour large dipoles more than r²SCAN's do, so it probably exaggerates differences between layers. The slab's free faces can set its gap. The melt's height is fixed by an assumed volume for each oxide, which the added thickness mostly repeats.", "note": "This is one small glass. Its step scatters from glass to glass by 0.6 to 1.2 V, depending on the layer, so only the mean of many is a prediction. A state's shares are as the DFT code divides it among the atoms, and another division would give other shares.", "zero_of_the_shifts": "The blank only adds HfO₂ to HfO₂, which should shift nothing, yet its vacuum step lies 0.26 ± 0.05 V from that of the stack with no layer, for an unknown cause. So the zero of these shifts is unsure by about that much, and those from the blank were mostly more negative than the measured ones.", "threshold_shift_of_all_cells_V": {"mean": -0.603, "standard_error": 0.077, "cells": 122, "mean_from_the_stack_with_no_layer": -0.338}, "left_out_of_the_mean_because": "the gap was under 0.2 eV", "r2SCAN": {"vacuum_step_hafnia_less_silica_eV": -1.468, "slab_gap_eV": 0.08, "highest_filled_state_shares": {"O": 0.93, "Si": 0.05, "Hf": 0.0, "U": 0.0, "Li": 0.02}, "lowest_empty_state_shares": {"O": 0.09, "Si": 0.0, "Hf": 0.0, "U": 0.91, "Li": 0.0}, "threshold_shift_V": -0.159, "largest_force_left_eV_per_angstrom": 0.083, "dopants": {"Li": {"effective_coordination_number": 3.38, "oxygen_bond_angstrom": 1.926, "share_of_its_oxygens_on_Si": 0.57, "share_of_its_oxygens_on_Hf": 0.43}, "U": {"effective_coordination_number": 4.31, "oxygen_bond_angstrom": 2.004, "share_of_its_oxygens_on_Si": 0.3, "share_of_its_oxygens_on_Hf": 0.55}}, "Si_O_Si_bridges": 40, "oxygens_on_one_Si": 16, "O_O_bonds": 0}, "structure_from_the_learned_potentials": {"cell_angstrom": [10.5, 10.5, 29.0], "elements": "O O O Si O Si Si Si O O O O O O Si O Si Si O O O O O O Si O Si O O Si Si Si O Si O O O Si Si O O O O O O O O Si O O O Si O Si O O O O O O Si O Si O Si O Si O Si O Si O O O O O O O Hf O O O O O O Hf Hf Hf O Hf O Hf O O Hf O O O O O O O O O O Hf O O Hf O O O O Hf O Hf Hf O O O O Hf O Hf O O Hf O O O Hf Hf O O Hf Hf Hf Hf O Hf Hf O O Hf U O O O O O O O O O Li O U U Li Li O U O O O Li", "tags": "1010001111111110011110001100010101011111001110111010111000000010011100001121121121221222111112221212112112221122111122222121122111112122222122211111111111111111111111", "positions_angstrom": [[7.681, 8.232, 12.461], [4.009, 0.845, 5.867], [6.145, 6.562, 14.25], [4.506, 9.771, 5.982], [3.148, 3.468, 6.334], [2.521, 4.906, 6.93], [3.56, 5.351, 9.862], [8.408, 3.009, 9.167], [0.679, 5.584, 12.634], [6.223, 0.338, 15.334], [8.74, 0.053, 11.461], [2.569, 4.454, 16.374], [2.329, 4.844, 10.781], [6.582, 9.82, 18.808], [5.01, 0.077, 10.83], [4.399, 2.02, 8.227], [7.486, 9.611, 6.173], [5.22, 2.766, 9.429], [8.775, 6.264, 13.689], [4.974, 1.696, 10.618], [5.718, 3.184, 13.143], [7.993, 0.663, 6.032], [10.472, 0.589, 6.416], [8.596, 8.468, 5.759], [7.315, 6.702, 13.057], [0.557, 5.818, 15.097], [9.773, 7.464, 6.315], [3.448, 8.718, 5.27], [9.188, 4.302, 8.444], [1.365, 1.957, 13.192], [3.411, 1.947, 6.929], [8.997, 9.005, 11.895], [0.634, 7.739, 5.425], [8.929, 1.588, 11.934], [2.069, 1.305, 7.587], [3.65, 9.665, 10.518], [2.092, 3.285, 12.758], [0.997, 5.007, 16.421], [2.121, 4.836, 12.387], [9.684, 3.846, 14.066], [2.666, 6.396, 6.222], [0.243, 10.16, 8.812], [9.528, 8.35, 10.475], [4.768, 4.233, 10.104], [10.39, 1.774, 12.606], [9.349, 5.873, 6.242], [6.087, 9.99, 9.817], [2.886, 8.213, 10.753], [1.533, 8.108, 9.86], [8.902, 1.745, 8.31], [6.776, 3.091, 9.068], [9.834, 4.478, 6.955], [3.739, 6.863, 10.421], [10.39, 9.321, 14.664], [8.777, 2.677, 10.718], [1.863, 9.152, 7.11], [10.144, 7.732, 7.891], [6.03, 9.548, 5.4], [9.42, 3.087, 6.15], [0.948, 4.583, 7.104], [9.185, 1.55, 6.71], [3.348, 5.159, 8.288], [10.078, 5.36, 13.839], [7.209, 9.273, 7.736], [2.166, 7.961, 5.996], [9.94, 8.177, 15.706], [0.085, 8.577, 9.252], [7.958, 1.795, 13.182], [1.078, 0.036, 7.472], [4.611, 9.432, 7.579], [5.838, 8.989, 8.534], [5.655, 7.423, 8.922], [4.233, 9.036, 14.752], [3.182, 6.988, 15.664], [1.571, 4.311, 23.677], [7.614, 9.045, 16.679], [5.121, 1.281, 20.09], [4.01, 0.802, 23.727], [2.874, 8.925, 16.504], [8.28, 1.226, 19.512], [1.606, 2.564, 21.721], [8.167, 6.978, 18.214], [1.57, 0.811, 23.674], [6.823, 7.805, 23.678], [0.25, 0.827, 20.151], [5.448, 4.305, 22.204], [0.199, 4.307, 22.202], [8.116, 6.054, 23.302], [0.61, 6.001, 17.672], [2.291, 2.345, 16.758], [6.867, 5.854, 11.796], [4.537, 5.87, 19.358], [5.258, 10.459, 12.427], [4.013, 4.304, 23.728], [5.447, 0.803, 22.205], [9.26, 0.806, 23.73], [3.918, 2.429, 18.021], [1.608, 9.555, 21.72], [1.495, 2.422, 18.565], [9.263, 4.306, 23.727], [2.942, 4.481, 19.788], [8.323, 3.685, 18.896], [9.579, 2.558, 21.912], [4.575, 8.938, 17.539], [0.22, 4.26, 20.1], [8.114, 9.553, 23.303], [9.584, 9.559, 21.914], [4.331, 2.553, 21.914], [4.699, 0.37, 18.286], [5.275, 6.182, 17.502], [6.858, 6.056, 21.718], [9.582, 6.056, 21.908], [5.6, 7.472, 19.922], [6.421, 7.906, 18.082], [3.239, 5.502, 13.363], [9.619, 2.255, 15.262], [8.113, 2.556, 23.305], [4.332, 9.552, 21.912], [6.859, 9.55, 21.721], [6.822, 4.308, 23.674], [1.572, 7.804, 23.671], [6.788, 2.676, 19.502], [1.609, 6.052, 21.715], [9.939, 2.554, 19.167], [2.914, 0.238, 19.454], [4.333, 6.053, 21.911], [0.197, 0.809, 22.204], [2.936, 6.975, 19.096], [1.329, 8.851, 17.718], [9.492, 9.549, 18.557], [1.181, 9.687, 19.569], [3.137, 2.458, 19.879], [9.264, 7.804, 23.724], [0.402, 7.743, 20.013], [0.2, 7.805, 22.199], [5.451, 7.803, 22.204], [2.864, 6.053, 23.3], [2.862, 2.555, 23.303], [4.012, 7.803, 23.728], [1.381, 5.906, 19.637], [2.864, 9.552, 23.302], [6.856, 2.554, 21.722], [6.82, 0.804, 23.674], [9.824, 7.808, 17.625], [6.098, 1.824, 14.289], [9.651, 0.196, 15.061], [2.662, 8.268, 12.371], [5.514, 4.178, 20.071], [1.566, 9.341, 14.801], [3.93, 1.339, 14.304], [3.072, 0.432, 16.731], [6.324, 1.615, 17.797], [9.738, 1.504, 17.348], [1.32, 1.884, 14.827], [8.088, 9.904, 20.259], [7.762, 2.269, 15.785], [8.022, 0.301, 17.436], [4.485, 5.611, 15.333], [5.78, 4.467, 11.812], [6.684, 6.72, 10.19], [5.259, 3.972, 15.551], [3.362, 10.079, 13.476], [10.128, 8.947, 13.087], [0.265, 3.57, 16.567], [2.121, 0.718, 12.427], [2.054, 7.08, 13.761]]}, "structure_after_r2SCAN": {"cell_angstrom": [10.5, 10.5, 29.0], "elements": "O O O Si O Si Si Si O O O O O O Si O Si Si O O O O O O Si O Si O O Si Si Si O Si O O O Si Si O O O O O O O O Si O O O Si O Si O O O O O O Si O Si O Si O Si O Si O Si O O O O O O O Hf O O O O O O Hf Hf Hf O Hf O Hf O O Hf O O O O O O O O O O Hf O O Hf O O O O Hf O Hf Hf O O O O Hf O Hf O O Hf O O O Hf Hf O O Hf Hf Hf Hf O Hf Hf O O Hf U O O O O O O O O O Li O U U Li Li O U O O O Li", "tags": "1010001111111110011110001100010101011111001110111010111000000010011100001121121121221222111112221212112112221122111122222121122111112122222122211111111111111111111111", "positions_angstrom": [[7.492, 8.186, 12.335], [4.009, 0.845, 5.867], [5.931, 6.471, 14.043], [4.506, 9.771, 5.982], [3.148, 3.468, 6.334], [2.521, 4.906, 6.93], [3.552, 5.354, 9.85], [8.357, 3.023, 9.114], [0.509, 5.631, 12.4], [6.379, 0.331, 15.174], [8.438, 0.019, 11.303], [2.302, 4.367, 16.19], [2.26, 4.8, 10.653], [6.249, 9.633, 18.622], [4.974, 0.084, 10.827], [4.399, 2.02, 8.227], [7.486, 9.611, 6.173], [5.209, 2.774, 9.399], [8.583, 6.175, 13.56], [5.009, 1.7, 10.593], [5.591, 3.137, 12.944], [7.993, 0.663, 6.032], [10.472, 0.589, 6.416], [8.596, 8.468, 5.759], [7.149, 6.644, 12.893], [0.353, 5.732, 14.871], [9.773, 7.464, 6.315], [3.448, 8.718, 5.27], [9.188, 4.302, 8.444], [1.198, 1.905, 12.988], [3.411, 1.947, 6.929], [8.783, 8.994, 11.761], [0.634, 7.739, 5.425], [8.809, 1.512, 11.79], [2.069, 1.305, 7.587], [3.618, 9.665, 10.53], [1.845, 3.307, 12.674], [0.722, 4.882, 16.188], [1.936, 4.829, 12.224], [9.642, 3.733, 13.695], [2.666, 6.396, 6.222], [0.243, 10.16, 8.812], [9.435, 8.34, 10.403], [4.741, 4.22, 10.089], [10.356, 1.552, 12.216], [9.349, 5.873, 6.242], [6.05, 9.976, 9.831], [2.847, 8.218, 10.742], [1.491, 8.106, 9.86], [8.902, 1.745, 8.31], [6.736, 3.137, 8.957], [9.834, 4.478, 6.955], [3.69, 6.852, 10.454], [10.128, 9.279, 14.553], [8.583, 2.693, 10.69], [1.863, 9.152, 7.11], [10.144, 7.732, 7.891], [6.03, 9.548, 5.4], [9.42, 3.087, 6.15], [0.948, 4.583, 7.104], [9.185, 1.55, 6.71], [3.348, 5.159, 8.288], [9.909, 5.292, 13.585], [7.209, 9.273, 7.736], [2.166, 7.961, 5.996], [9.644, 8.078, 15.517], [0.055, 8.581, 9.24], [8.007, 1.721, 13.171], [1.078, 0.036, 7.472], [4.611, 9.432, 7.579], [5.838, 8.989, 8.534], [5.655, 7.423, 8.922], [4.05, 9.027, 14.716], [2.888, 6.917, 15.462], [1.103, 4.108, 23.475], [7.3, 8.789, 16.529], [4.72, 1.063, 19.893], [3.542, 0.599, 23.525], [2.5, 8.773, 16.384], [7.85, 1.043, 19.379], [1.138, 2.362, 21.519], [7.816, 6.842, 18.129], [1.102, 0.608, 23.472], [6.355, 7.603, 23.476], [-0.165, 0.658, 19.955], [4.98, 4.102, 22.002], [-0.269, 4.105, 22.0], [7.648, 5.851, 23.1], [0.238, 5.83, 17.441], [1.975, 2.215, 16.523], [6.824, 5.794, 11.603], [4.093, 5.671, 19.158], [5.171, 10.514, 12.449], [3.545, 4.101, 23.526], [4.979, 0.6, 22.003], [8.792, 0.604, 23.528], [3.542, 2.279, 17.853], [1.14, 9.353, 21.518], [1.062, 2.223, 18.289], [8.795, 4.103, 23.525], [2.479, 4.298, 19.575], [7.882, 3.543, 18.819], [9.111, 2.356, 21.71], [4.217, 8.781, 17.395], [-0.2, 4.069, 19.901], [7.646, 9.351, 23.101], [9.116, 9.356, 21.712], [3.863, 2.351, 21.712], [4.304, 0.212, 18.104], [4.899, 6.021, 17.306], [6.39, 5.854, 21.516], [9.114, 5.854, 21.706], [5.162, 7.27, 19.733], [6.047, 7.695, 17.957], [3.039, 5.487, 13.226], [9.252, 2.236, 14.988], [7.645, 2.353, 23.103], [3.864, 9.35, 21.71], [6.391, 9.348, 21.519], [6.354, 4.105, 23.472], [1.104, 7.602, 23.469], [6.358, 2.489, 19.317], [1.14, 5.85, 21.513], [9.488, 2.385, 19.018], [2.486, 0.078, 19.248], [3.865, 5.851, 21.71], [-0.272, 0.607, 22.002], [2.511, 6.791, 18.927], [0.962, 8.624, 17.56], [9.203, 9.458, 18.289], [0.762, 9.516, 19.385], [2.67, 2.282, 19.666], [8.796, 7.601, 23.522], [-0.052, 7.558, 19.794], [-0.269, 7.602, 21.997], [4.983, 7.6, 22.003], [2.395, 5.85, 23.098], [2.394, 2.353, 23.101], [3.544, 7.6, 23.526], [0.936, 5.724, 19.438], [2.396, 9.35, 23.1], [6.388, 2.352, 21.52], [6.351, 0.602, 23.472], [9.454, 7.643, 17.424], [5.989, 1.84, 14.157], [9.393, 0.139, 15.035], [2.566, 8.287, 12.352], [5.03, 3.962, 19.869], [1.303, 9.251, 14.668], [3.826, 1.292, 14.392], [2.696, 0.269, 16.575], [5.965, 1.43, 17.551], [9.087, 1.542, 17.145], [1.075, 1.731, 14.598], [7.625, 9.752, 20.111], [7.428, 2.75, 15.418], [7.651, 0.075, 17.242], [4.21, 5.562, 15.118], [5.88, 4.34, 11.625], [6.794, 6.613, 9.979], [4.894, 3.896, 15.321], [3.221, 10.088, 13.458], [9.892, 9.001, 12.962], [-0.001, 3.438, 16.256], [2.18, 0.779, 12.285], [1.755, 7.093, 13.64]]}, "run_times": ["melt and quench of 2 cells with the learned potential PET-MAD, 64 runs (166 atoms): 2,204 to 5,526 s each on 4 vCPUs (AMD EPYC, Intel Xeon).", "r²SCAN relaxation, 127 runs (166 atoms): 460 to 5,782 s each on 16 vCPUs (AMD EPYC, Intel Xeon).", "HSE06 single point, 4 runs (166 atoms): 668 to 1,312 s each on 16 vCPUs (AMD EPYC, Intel Xeon)."]}